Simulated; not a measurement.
{"formula": "ScNi5Al7", "space_group": "Imm2", "property": "electric field gradients and quadrupole couplings", "method": {"name": "r²SCAN", "program": "our DFT code", "known_error": "In our tests on 74 crystals, 83 quadrupole couplings of various elements lay typically 10% from the measured ones, and within 25% four times in five, though small ones can be far off."}, "notes": ["The gradients are for atoms at rest. Vzz is the tensor's principal value of largest size. A coupling is the size of eQVzz/h, for the isotope's tabulated quadrupole moment Q (Stone, IAEA, INDC(NDS)-0833, 2021). A site's number counts its element's sites in the structure's order."], "caution": "Some of these results are doubtful; see the notes after them.", "values": {"sites": {"Sc": {"Vzz_1e21_V_per_m2": -0.59, "asymmetry": 0.91, "isotope": "45Sc", "quadrupole_coupling_size_MHz": 3.14, "highest_NQR_line_MHz": 0.613}, "Ni1": {"Vzz_1e21_V_per_m2": -3.57, "asymmetry": 0.57, "isotope": "61Ni", "quadrupole_coupling_size_MHz": 14.0, "highest_NQR_line_MHz": 7.35}, "Ni2": {"Vzz_1e21_V_per_m2": -1.73, "asymmetry": 0.98, "isotope": "61Ni", "quadrupole_coupling_size_MHz": 6.77, "highest_NQR_line_MHz": 3.88}, "Al1": {"Vzz_1e21_V_per_m2": 2.04, "asymmetry": 0.4, "Vzz_axis": "along a", "isotope": "27Al", "quadrupole_coupling_size_MHz": 7.25, "highest_NQR_line_MHz": 2.11}, "Al2": {"Vzz_1e21_V_per_m2": -0.38, "asymmetry": 0.81, "Vzz_axis": "along c (along its bonds to Al and Sc)", "isotope": "27Al", "quadrupole_coupling_size_MHz": 1.34, "highest_NQR_line_MHz": 0.365}, "Al3": {"Vzz_1e21_V_per_m2": 2.99, "asymmetry": 0.91, "Vzz_axis": "along c", "isotope": "27Al", "quadrupole_coupling_size_MHz": 10.6, "highest_NQR_line_MHz": 2.85}, "Al4": {"Vzz_1e21_V_per_m2": -2.43, "asymmetry": 0.91, "Vzz_axis": "along c", "isotope": "27Al", "quadrupole_coupling_size_MHz": 8.63, "highest_NQR_line_MHz": 2.32}, "Al5": {"Vzz_1e21_V_per_m2": 2.0, "asymmetry": 0.87, "Vzz_axis": "along a", "isotope": "27Al", "quadrupole_coupling_size_MHz": 7.07, "highest_NQR_line_MHz": 1.91}}}, "structure": {"cell": {"a": 4.908, "b": 8.495, "c": 8.335}, "sites": [["Sc", "2a", 0, 0, 0], ["Ni", "2b", 0, 0.5, 0.2725], ["Ni", "8e", 0.2483, 0.2594, 0.7484], ["Al", "2a", 0, 0, 0.3465], ["Al", "2a", 0, 0, 0.667], ["Al", "2b", 0, 0.5, 0.7254], ["Al", "4d", 0, 0.2972, 0.4888], ["Al", "4d", 0, 0.3425, 0.0147]], "relaxed_in": "r²SCAN", "starting_structure": "a calculated one from the Alexandria database"}, "ground_state": {"method": "r²SCAN", "program": "our DFT code", "energy_above_hull_meV_per_atom": 60, "magnetic_order": "none"}, "notes_on_the_results": {"notes": ["By Löwdin's projections, Al1's p orbital along the axis of Vzz holds 0.67 electrons, and the two across it 0.84 each on average; Al3's p orbital along the axis of Vzz holds 0.72 electrons, and the two across it 0.88 each on average; Al4's p orbital along the axis of Vzz holds 0.92 electrons, and the two across it 0.78 each on average. These counts move charge from anions to cations, so they compare only between sites with like neighbours, and to about 0.03 electron. In our tests an imbalance of under 0.2 electron followed the gradient poorly.", "The gradient at Ni1 and Ni2 is less sure than the known error says. In our repeats of gradients over 0.3 × 10²¹ V/m² that passed our other checks, our DFT code's and VASP's sizes differed by over a quarter at 17 of 48 sites of Ni and 12 of 44 of Ir, against 4% of all others.", "At Sc, Ni1 and Ni2, a coarser mesh of k-points may change the gradient by up to a quarter, or by 0.04 × 10²¹ V/m² where it is small.", "Where the asymmetry is near 1, Vzz's sign and axis say little."]}, "run_times": {"this_property": ["Our DFT code, r²SCAN single point with electric field gradients, 2 runs (13 atoms): 16 s (500 k-points) and 31 s (1,215 k-points) on 16 vCPUs (Intel Xeon).", "Our DFT code, r²SCAN single point (13 atoms, 500 k-points): 14 s on 16 vCPUs (AMD EPYC).", "Together these used 16 vCPU-minutes."]}}